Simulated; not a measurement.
{"formula": "C6H7N3O", "space_group": "C2/c", "property": "orbital make-up of the electronic states", "method": {"name": "r²SCAN+rVV10, with Löwdin's projections of the states", "program": "our DFT code", "known_error": "In our tests on 61 crystals, our DFT code and VASP agreed within 0.05 eV on a centre and 1 point on a share nine times in ten, but another choice of orbitals often changes a share by 10 to 60% of itself, and typically moves a centre by 0.1 eV, or by 0.3 for an early metal's d and 0.7 for a metal's p."}, "notes": ["Our DFT code projects the states on free atoms' orbitals, made orthogonal by Löwdin's method, and our own script averages over energy, so counts and shares are approximate.", "A shell's centre is the mean energy of the middle 80% of its filled states, over all its element's atoms, and its marks are the means around their 10% and 90% points. Its count includes its share of the bonds, so a formally empty shell has one too.", "Energies are from the valence-band top, and states are counted down to −12 eV. A shell may have gaps between its marks, so its centre is a mean and needn't be a level. Weight in a distant band can pull a mark far out, and the centre too.", "The shares of the highest filled and the lowest empty state are means over any states that are degenerate with them. Those within 0.3 eV can differ, since a flatter band nearby can outweigh that state.", "The rest of the states lies in shells that aren't named, such as most elements' outer s, or in no orbital, as between the atoms.", "The remaining notes are on the crystal's structure and ground state.", "In a crystal of molecules, the gap in r²SCAN+rVV10 was typically 35 to 45% narrower than by G₀W₀ in our tests."], "caution": "Some of these results are doubtful; see the notes after them.", "structure": {"cell": {"a": 18.933, "b": 3.674, "c": 17.704, "beta": 107.37}, "sites": [["C", "8f", 0.0578, 0.1358, 0.4098], ["C", "8f", 0.1167, -0.0016, 0.3766], ["C", "8f", 0.1528, 0.265, 0.7772], ["C", "8f", 0.1891, 0.0167, 0.4254], ["C", "8f", 0.2271, 0.2516, 0.8218], ["C", "8f", 0.2458, 0.1051, 0.8973], ["H", "8f", 0.0244, -0.008, 0.1914], ["H", "8f", 0.0484, 0.413, 0.0678], ["H", "8f", 0.0871, 0.0207, 0.0788], ["H", "8f", 0.1363, 0.3838, 0.7182], ["H", "8f", 0.1987, 0.1275, 0.484], ["H", "8f", 0.1968, 0.4136, 0.0668], ["H", "8f", 0.2305, 0.1466, 0.2022], ["O", "8f", 0.0743, 0.2879, 0.4754], ["N", "8f", 0.0121, 0.0829, 0.1345], ["N", "8f", 0.0712, 0.2221, 0.1101], ["N", "8f", 0.0981, 0.1386, 0.8032]], "relaxed_in": "r²SCAN+rVV10", "starting_structure": "a measured one from the Crystallography Open Database"}, "values": {"filled_shells": {"C 2p": {"electrons_per_atom": 2.7, "centre_eV": -5.25, "lower_mark_eV": -10.2, "upper_mark_eV": -1.4}, "H 1s": {"electrons_per_atom": 0.6, "centre_eV": -6.41, "lower_mark_eV": -10.4, "upper_mark_eV": -3.1}, "O 2p": {"electrons_per_atom": 4.7, "centre_eV": -2.96, "lower_mark_eV": -6.6, "upper_mark_eV": -0.6}, "N 2p": {"electrons_per_atom": 3.7, "centre_eV": -4.63, "lower_mark_eV": -9.6, "upper_mark_eV": -0.5}}, "shares_within_0.3_eV_of_the_valence_band_top_percent": {"N 2p": 68, "O 2p": 19, "C 2p": 5, "H 1s": 2, "the rest": 6}, "shares_within_0.3_eV_of_the_conduction_band_bottom_percent": {"C 2p": 62, "N 2p": 26, "O 2p": 7, "H 1s": 1, "the rest": 4}, "shares_of_the_highest_filled_state_percent": {"N 2p": 68, "O 2p": 22, "H 1s": 2, "C 2p": 2, "the rest": 5}, "shares_of_the_lowest_empty_state_percent": {"C 2p": 60, "N 2p": 24, "O 2p": 9, "H 1s": 2, "the rest": 5}}, "ground_state": {"method": "r²SCAN+rVV10", "program": "our DFT code", "energy_above_hull_meV_per_atom": 228, "magnetic_order": "none"}, "notes_on_the_results": {"notes": ["What a shell has below the lowest energy that is counted, as in the 2s bands of N, O and F, is left out, so its count can be short. That limit may run through a band here, so the marks and centres of C 2p and H 1s may depend on it.", "The remaining notes are on the crystal's structure and ground state.", "Its volume ends 9% smaller than in the measured structure from which it began. The calculation leaves out thermal and zero-point expansion."]}, "run_times": {"this_property": ["Our DFT code, r²SCAN+rVV10 single point with density of states (68 atoms, 7×7×7 k-mesh, 16×16×16 k-mesh for the density of states): 21 min on 16 vCPUs (Intel Xeon)."]}}